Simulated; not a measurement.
{"formula": "B", "space_group": "R-3m", "property": "barrier to an atom's migration", "of": {"atom": "B", "mechanism": "vacancy", "path": "the easiest"}, "method": {"name": "r²SCAN in a supercell, on paths from nudged elastic bands in the learned potential PET-MAD", "program": "The DFT code, with UPET 0.3.1 and ASE 3.30 for the paths"}, "notes": ["The barrier is the least energy, above the lowest form of one isolated vacancy, at which the hops that were found join into an endless path. The energy to make the vacancy, its binding to other defects, and zero-point motion are left out.", "The supercell has 96 atoms and repeats every 9.8 Å, with the crystal's lattice held. The supercell is neutral, but its vacancy may pass charge to the crystal's bands, and a real one may be charged.", "The potential's own values and the size corrections come from structures that the learned potential PET-MAD relaxed and DFT didn't. The potential was trained on r²SCAN.", "Each energy has its own size correction, for the strain between the defect and its periodic copies, which the potential finds in a cell of 288 atoms. The nearest copies lie hardly farther off in the larger cell, so it shows only part of the strain.", "For such a defect a potential can be much farther from DFT than for a simple ion in a salt.", "An element's sites are numbered in the order in which the structure lists them.", "Fixed settings of the search for hops, unless a run says otherwise: BFGS relaxes the defect's forms to 0.015 eV/Å or for 150 steps, whichever comes first. A band starts with 5 to 9 images between its ends, and has springs of 1 eV/Å² and the improved tangent. FIRE moves it to 0.3 eV/Å or for 25 steps, and then, with its top image climbing and looser limits for the others, to 0.04 eV/Å or for 80 steps. A band that passes a resting place is split there. A top image that hasn't settled is then moved on its own, by BFGS. A hop is given up if its ends relax to other places, if over 0.12 eV/Å is left on its top image, or if an atom jumps over 2.2 Å between images. In a larger cell BFGS relaxes each form and saddle to 0.01 eV/Å or for 110 steps, with a saddle kept from moving along its band. Any band still running 120 minutes into the search is stopped, and so is any relaxation at 180 minutes.", "Fixed settings of DFT's correction of a hop: it takes up to 10 quasi-Newton steps, which start from the potential's force constants and move no atom over 0.2 Å. They end once the next is predicted to change the energy by under 0.02 eV, or 0.06 after the last that is allowed, and that change is added. A saddle whose first forces reach 0.15 eV/Å (rms) is also tested by a step off it, if any step is left.", "The remaining notes are on the crystal's structure and ground state.", "The gap in r²SCAN is typically 20 to 30% too narrow, by our tests."], "caution": "The crystal's structure or ground state is in some doubt; see the notes after the results.", "values": {"barrier_eV": 1.56, "path_crosses_the_crystal": "in the ab plane", "hops_calculated_in_DFT": [{"between": "B2 and B2", "length_Å": 2.01, "direction": "along a", "saddle_above_the_lowest_form_eV": 1.56}], "neighbours_of_the_moving_atom": {"at_the_limiting_saddle": "3 B at 1.75 to 1.83 Å", "nearest_other_atom_there": "B at 2.07 Å", "nearest_B_there_had_they_not_moved": "1.79 to 1.93 Å", "nearest_B_when_it_is_on_its_lattice_site": "7 at 1.77 to 2.01 Å"}, "size_correction_in_the_barrier_eV": -0.02, "by_the_learned_potential_alone": {"barrier_eV": 1.16, "energies_along_the_limiting_hop_without_size_correction_eV": [0.0, 0.53, 1.13, 1.18, 1.18, 0.63, 0.02], "limiting_hop_bows_by_Å": 0.4}}, "structure": {"cell": {"a": 4.899, "c": 12.514}, "sites": [["B", "18h", 0.1185, 0.8815, 0.3914], ["B", "18h", 0.1371, 0.8629, 0.1424]], "relaxed_in": "r²SCAN", "starting_structure": "a measured one from the Crystallography Open Database"}, "ground_state": {"method": "r²SCAN", "program": "dft", "energy_above_hull_meV_per_atom": 0, "magnetic_order": "none"}, "notes_on_the_results": {"notes": ["As the potential relaxes it, without DFT, the vacancy is lowest at B2. It is 0.86 eV higher at B1.", "The path also needs 1 other kind of hop, with a lower saddle, which this calculation left to the potential.", "The supercell's net moment is 1.0 μB with the vacancy at rest, and 1.0 at the saddle. Each was started from one pattern of spins, and other states of the spins or orbitals, which weren't searched, could shift the barrier.", "On the potential's vacancy and saddle, r²SCAN found forces of 0.31 eV/Å (rms). Relaxing them in r²SCAN moved atoms by up to 0.35 Å. That took 2 steps for the vacancy and 6 steps for the saddle.", "Joining hops into one network in all three directions takes 2.76 eV, by a calculation that rests partly on structures which only the potential relaxed.", "In the supercell the potential has 1.18 eV for the saddle that limits its own easiest path, and on the same structures, with no atom moved, a second potential, PET-OMat, has 1.53 eV.", "The search follows a limited number of forms and hops, and can miss a lower path. Of 6 candidate hops, all were followed to a saddle.", "The remaining notes are on the crystal's structure and ground state.", "Learned potentials relaxed some other structures of this formula and put them higher, and DFT didn't calculate them, so one may still be lower."]}, "run_times": {"this_property": ["The learned potential PET-MAD, relaxations and nudged elastic bands for a vacancy's hops (95 atoms, at least 6 paths, minima and saddles relaxed again with 287 atoms): 7.3 min on 16 vCPUs (AMD EPYC).", "The learned potential PET-MAD, finite-difference Hessian to precondition DFT's steps, 2 runs (95 atoms): 75 to 77 s each on 4 vCPUs (AMD EPYC).", "r²SCAN single point, 11 runs (95 atoms, 1 k-point, spin-polarised): 17 to 20 s each on 4 vCPUs (AMD EPYC), summing to 3.4 min.", "Together these used 2.3 vCPU-hours."]}}